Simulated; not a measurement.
{"subject": "A step of wet etching: the Si–H bond of Si(OSiH₃)(SiH₃)₂–H, attacked in water by HF with H₃O⁺, with 3 further water molecules", "context": "The cluster is a free molecule that stands for one site of silicon's native oxide, with no lattice to hold it. The etchant is met in acidified HF. Clusters and etchants are crossed systematically, so this needn't be a workable etch, and one step's rate isn't a film's etch rate.", "cluster_smiles": "[SiH3]O[Si:1]([SiH3])([SiH3])[H:2]", "etchant_smiles": "[FH:3].[OH3+]", "numbered_atoms": "1 is the centre, 2 leaves it, and 3 or an atom like it attacks. Protons on N, O, S and halogens are free to move, so the names are of the starting forms.", "total_charge": 1, "method": {"search": "A learned potential (OrbMol-v2), with a correction for the solvent that we fitted to DFT, searched at random for the complexes, intermediates and saddles, with protons passing directly or by way of the other molecules. It kept only paths on which the named etchant breaks the named bond, though a water may bind the centre too, and which leave the cluster's other bonds whole. So an attack by another of the molecules, on another bond or on a capping group may be faster. Most of that search ran on a quicker network that we taught to copy the potential, which then refined the lowest. All structures are closed shells, so no path by way of radicals, or of the solid's own electrons and holes, was searched.", "structures_and_vibrations": "B3LYP-D4 in PySCF, in a C-PCM continuum of water with SMD's radii (but at least 2 Å for metals), then converged the lowest candidates, followed each saddle downhill to both its ends by relaxations in short steps, and gave the vibrations, by differences of its forces. Its basis is def2-SVP on H to F, and def2-TZVP on heavier atoms without the main groups' f functions, with diffuse functions on N, chalcogens and halogens. Every structure, vibration and energy here is from DFT or beyond. ", "energies": "Final energies are single points by PySCF, in the def2-TZVPD basis with density fitting, in SMD's continuum of water at 25 °C, with SMD18's radii for Br and I and at least 2 Å for each metal. Elements past Kr have def2's scalar-relativistic core potentials, and there is no other relativity, no spin–orbit coupling and no counterpoise correction. The second continuum is C-PCM, with 1.2 times the van der Waals radii (1.32 Å for H, and at least 2.4 Å for metals) and no surface tensions. The values in a vacuum are on the same structures. There most ions with two or more negative charges don't bind their last electrons, which only the basis holds in. CCSD(T) is a composite estimate of its basis limit in a vacuum, with ωB97M-V's solvation energy added: Hartree–Fock in quadruple zeta, MP2's correlation extrapolated from triple and quadruple zeta (both by PySCF), and Psi4's DLPNO-CCSD(T) less its local MP2 in triple zeta, with its normal cut-offs, but for a tight one on pairs and looser ones on triples. The bases are jun-cc-pV(n+d)Z for H, B to F and Al to Cl, cc-pwCVnZ for the d block, and aug-cc-pwCVnZ less its highest diffuse shell for the heavier p block, with core potentials from Cu on. The d block's outer cores and the heavier p block's d shells are correlated, and other cores are frozen. On 14 small reactions of ours, the local approximation was 0.014 eV (0.6% of their mean size) from canonical CCSD(T) on average, and at most 0.04 eV (3%), and bound every complex a little too weakly.", "charges_and_bond_orders": "Charges, Wiberg's bond orders (both in intrinsic atomic orbitals) and frontier levels are ωB97M-V's in SMD. Atoms are numbered by their lines in that point's own structure, and angles are in degrees.", "free_energies": "A free energy adds to each method's energy the zero-point and thermal terms of a rigid rotor and harmonic oscillator, with Grimme's free-rotor entropy for soft modes, at 1 mol/L. Each state is the lowest arrangement that was found for it, with no symmetry number or entropy of conformers, so values are for one bond. Changes of conformer and of hydrogen bonds, the moves of protons away from an intermediate's centre or within the reactants' and products' complexes, and a metal's uptake of water are all taken to be fast.", "barriers_and_rates": "The barrier is the largest rise in free energy along the path, from the separate reactants, their complex, or any intermediate that is reached before that rise's top. B3LYP-D4, with estimated thermal terms, judges which minima off the path are so reached. But where such a minimum seemed deep enough to raise the barrier, and its way in lay within about 30 kJ/mol of that top, ωB97M-V at 25 °C settles it for all methods. Every method's barrier is along the path that is lowest by ωB97M-V, which needn't be its own lowest. Rates are Eyring's, with no tunnelling or recrossing. The continuum is that of pure water at 25 °C at every temperature, which is a rough stand-in for a hot or concentrated bath, and its own entropy is counted in the energy. Bringing molecules together costs a gas's entropy here, so a barrier from the separate reactants probably grows too fast with temperature, by roughly 15 kJ/mol in 100 K, and these rates give no reliable activation energy."}, "known_errors": "These calculations missed their check against measurements, in every method. On 31 measured rates of molecules in water, ωB97M-V's barriers are 13 kJ/mol (17%) off on average, which is over a hundredfold in rate. It orders 49 of 53 clearly different pairs of molecules' rates rightly, but its differences are about as far off as the measured ones are large. Against 19 etch rates of Si, Ge and their compounds, each taken as one site's barrier, it's 27 kJ/mol (30%) off, and orders only 16 of 21 clear pairs rightly, so it doesn't predict selectivities. Its 22 activation energies are 30 kJ/mol (51%) too low on average. No molecule tested an oxidation, fluoride's attack on Si, or any bond of Si or Ge but Si–O, and nothing tested HfO₂, ZrO₂, a low-k film or any III–V compound but AlN. For Si–Si and Si–H bonds, ωB97M-V's barriers are 4 kJ/mol (5%) off on average against five etch rates of silicon, in baths with no oxidant. In our own tests, three new searches in place of the one, with an earlier and less thorough way of following them up, moved 102 barriers by 4 kJ/mol (6%) on average, 13 of them by over 10, and by at most 26. Converging and vibrating the structures again in a triple-zeta basis on every atom moved 21 smaller cases' barriers by 1.2 kJ/mol (1.4%) on average, and by at most 4. The forces leave out the grid's response. Adding it, on a finer grid, moved 34 structures' free energies by 0.3 kJ/mol on average (0.4% of a typical barrier), and by at most 3.", "separate_reactants": {"about": "The zero of every level is the cluster alone at 1 mol/L, and the etchant together with its waters at 1 mol/L, each in the continuum. That leaves out the coming together of HF and H₃O⁺ from a dilute bath, whose free energy is +21 kJ/mol by ωB97M-V at 1 mol/L, from three waters round each.", "cluster": {"centre": "Si3", "centre's_charge": 0.69, "centre's_neighbours": [{"atoms": "Si3–H9", "group": "H, which leaves", "length_ang": 1.487, "bond_order": 0.92, "charge": -0.14}, {"atoms": "Si3–O2", "group": "O(Si)", "length_ang": 1.66, "bond_order": 0.72, "charge": -1.01, "hydrogen_bonds_accepted": 0, "angle_from_the_leaving_atom": 107}, {"atoms": "Si3–Si4", "group": "SiH₃", "length_ang": 2.354, "bond_order": 0.96, "charge": 0.35, "angle_from_the_leaving_atom": 109}, {"atoms": "Si3–Si5", "group": "SiH₃", "length_ang": 2.353, "bond_order": 0.96, "charge": 0.36, "angle_from_the_leaving_atom": 110}], "highest_filled_eV": -9.36, "lowest_empty_eV": 0.817}, "etchant_with_its_waters": {"molecules": "HF + H₃O⁺ + 3 H₂O", "highest_filled_eV": -12.274, "imaginary_modes_counted_as_real_per_cm": ["30i"]}}, "mechanism": "associative: the centre takes a new group, and the bond breaks afterwards", "lowest_path_found": [{"point": "the reactants' complex", "molecules": "Si₄H₁₀O + HF + H₃O⁺ + 3 H₂O", "free_energy_at_25_C_kJ_per_mol": {"ωB97M-V": 31.1, "PBE0-D3(BJ)": 28.5, "r²SCAN-D4": 34.7, "LC-ωPBE-D3(BJ)": 31.0, "ωB97M-V in C-PCM": 36.6}, "energy_without_thermal_terms_by_ωB97M-V_kJ_per_mol": -30.2, "centre": "Si3", "centre's_charge": 0.63, "centre's_neighbours": [{"atoms": "Si3–H6", "group": "H, which leaves", "length_ang": 1.489, "bond_order": 0.92, "charge": -0.13}, {"atoms": "Si3–O2", "group": "O(Si)", "length_ang": 1.692, "bond_order": 0.68, "charge": -0.98, "hydrogen_bonds_accepted": 1, "angle_from_the_leaving_atom": 107}, {"atoms": "Si3–Si4", "group": "SiH₃", "length_ang": 2.351, "bond_order": 0.98, "charge": 0.38, "angle_from_the_leaving_atom": 110}, {"atoms": "Si3–Si5", "group": "SiH₃", "length_ang": 2.35, "bond_order": 0.97, "charge": 0.38, "angle_from_the_leaving_atom": 110}]}, {"point": "saddle 1", "what": "Between the two ends of its descents, Si3–F7 forms, H21 moves from O8 to O2 and H28 moves from F7 to O10.", "unstable_mode_per_cm": "371i", "that_mode_mostly_changes": ["O2–H21", "O8–H21"], "free_energy_at_25_C_kJ_per_mol": {"ωB97M-V": 56.6, "PBE0-D3(BJ)": 63.1, "r²SCAN-D4": 61.8, "LC-ωPBE-D3(BJ)": 57.4, "ωB97M-V in C-PCM": 68.8}, "energy_without_thermal_terms_by_ωB97M-V_kJ_per_mol": -1.4, "centre": "Si3", "centre's_charge": 0.68, "centre's_neighbours": [{"atoms": "Si3–H6", "group": "H, which leaves", "length_ang": 1.484, "bond_order": 0.91, "charge": -0.15}, {"atoms": "Si3–O2", "group": "O(Si)", "length_ang": 1.893, "bond_order": 0.43, "charge": -0.94, "hydrogen_bonds_accepted": 1, "angle_from_the_leaving_atom": 90}, {"atoms": "Si3–Si4", "group": "SiH₃", "length_ang": 2.349, "bond_order": 0.97, "charge": 0.37, "angle_from_the_leaving_atom": 119}, {"atoms": "Si3–Si5", "group": "SiH₃", "length_ang": 2.349, "bond_order": 0.97, "charge": 0.37, "angle_from_the_leaving_atom": 119}, {"atoms": "Si3–F7", "group": "F", "length_ang": 1.912, "bond_order": 0.32, "charge": -0.61, "hydrogen_bonds_accepted": 1, "angle_from_the_leaving_atom": 86}], "other_changing_bonds": [{"atoms": "O2–H21", "length_ang": 1.273, "bond_order": 0.35}, {"atoms": "F7–H28", "length_ang": 1.432, "bond_order": 0.19}, {"atoms": "O8–H21", "length_ang": 1.151, "bond_order": 0.47}, {"atoms": "O10–H28", "length_ang": 1.033, "bond_order": 0.63}]}, {"point": "intermediate 1", "what": "an adduct", "molecules": "Si₄H₁₁OF + H₃O⁺ + 3 H₂O", "free_energy_at_25_C_kJ_per_mol": {"ωB97M-V": 44.6, "PBE0-D3(BJ)": 56.9, "r²SCAN-D4": 57.5, "LC-ωPBE-D3(BJ)": 51.0, "ωB97M-V in C-PCM": 56.7}, "energy_without_thermal_terms_by_ωB97M-V_kJ_per_mol": -22.7, "centre": "Si3", "centre's_charge": 0.67, "centre's_neighbours": [{"atoms": "Si3–H6", "group": "H, which leaves", "length_ang": 1.481, "bond_order": 0.92, "charge": -0.14}, {"atoms": "Si3–O2", "group": "OH(Si)", "length_ang": 2.307, "bond_order": 0.2, "charge": -0.88, "hydrogen_bonds_accepted": 0, "angle_from_the_leaving_atom": 81}, {"atoms": "Si3–Si4", "group": "SiH₃", "length_ang": 2.345, "bond_order": 0.98, "charge": 0.38, "angle_from_the_leaving_atom": 115}, {"atoms": "Si3–Si5", "group": "SiH₃", "length_ang": 2.345, "bond_order": 0.98, "charge": 0.38, "angle_from_the_leaving_atom": 115}, {"atoms": "Si3–F7", "group": "F", "length_ang": 1.735, "bond_order": 0.47, "charge": -0.59, "hydrogen_bonds_accepted": 1, "angle_from_the_leaving_atom": 97}]}, {"point": "saddle 2", "what": "Between the two ends of its descents, H21 moves from O2 to O8.", "unstable_mode_per_cm": "113i", "that_mode_mostly_changes": ["O2–H21", "O8–H21"], "free_energy_at_25_C_kJ_per_mol": {"ωB97M-V": 56.5, "PBE0-D3(BJ)": 61.3, "r²SCAN-D4": 62.3, "LC-ωPBE-D3(BJ)": 56.9, "ωB97M-V in C-PCM": 72.3}, "energy_without_thermal_terms_by_ωB97M-V_kJ_per_mol": -1.1, "centre": "Si3", "centre's_charge": 0.69, "centre's_neighbours": [{"atoms": "Si3–H6", "group": "H, which leaves", "length_ang": 1.485, "bond_order": 0.9, "charge": -0.15}, {"atoms": "Si3–O2", "group": "O(Si)", "length_ang": 1.901, "bond_order": 0.42, "charge": -0.96, "hydrogen_bonds_accepted": 1, "angle_from_the_leaving_atom": 90}, {"atoms": "Si3–Si4", "group": "SiH₃", "length_ang": 2.348, "bond_order": 0.96, "charge": 0.37, "angle_from_the_leaving_atom": 119}, {"atoms": "Si3–Si5", "group": "SiH₃", "length_ang": 2.351, "bond_order": 0.96, "charge": 0.36, "angle_from_the_leaving_atom": 119}, {"atoms": "Si3–F7", "group": "F", "length_ang": 1.882, "bond_order": 0.34, "charge": -0.61, "hydrogen_bonds_accepted": 1, "angle_from_the_leaving_atom": 87}], "other_changing_bonds": [{"atoms": "O2–H21", "length_ang": 1.328, "bond_order": 0.31}, {"atoms": "O8–H21", "length_ang": 1.113, "bond_order": 0.52}], "other_imaginary_modes_counted_as_real_per_cm": ["14i"]}, {"point": "intermediate 2", "what": "an adduct", "molecules": "Si₄H₁₀OF⁻ + 2 H₃O⁺ + 2 H₂O", "free_energy_at_25_C_kJ_per_mol": {"ωB97M-V": 55.6, "PBE0-D3(BJ)": 60.5, "r²SCAN-D4": 59.4, "LC-ωPBE-D3(BJ)": 56.3, "ωB97M-V in C-PCM": 67.6}, "energy_without_thermal_terms_by_ωB97M-V_kJ_per_mol": -7.8, "centre": "Si3", "centre's_charge": 0.67, "centre's_neighbours": [{"atoms": "Si3–H6", "group": "H, which leaves", "length_ang": 1.479, "bond_order": 0.92, "charge": -0.15}, {"atoms": "Si3–O2", "group": "O(Si)", "length_ang": 1.831, "bond_order": 0.48, "charge": -0.97, "hydrogen_bonds_accepted": 1, "angle_from_the_leaving_atom": 92}, {"atoms": "Si3–Si4", "group": "SiH₃", "length_ang": 2.346, "bond_order": 0.97, "charge": 0.38, "angle_from_the_leaving_atom": 118}, {"atoms": "Si3–Si5", "group": "SiH₃", "length_ang": 2.346, "bond_order": 0.96, "charge": 0.36, "angle_from_the_leaving_atom": 118}, {"atoms": "Si3–F7", "group": "F", "length_ang": 2.012, "bond_order": 0.27, "charge": -0.62, "hydrogen_bonds_accepted": 1, "angle_from_the_leaving_atom": 85}]}, {"point": "saddle 3", "what": "Between the two ends of its descents, Si3–H6 breaks and H29 moves from O11 to H6.", "unstable_mode_per_cm": "826i", "that_mode_mostly_changes": ["H6–H29", "O11–H29"], "free_energy_at_25_C_kJ_per_mol": {"ωB97M-V": 82.1, "PBE0-D3(BJ)": 80.6, "r²SCAN-D4": 70.8, "LC-ωPBE-D3(BJ)": 89.9, "ωB97M-V in C-PCM": 99.0}, "energy_without_thermal_terms_by_ωB97M-V_kJ_per_mol": 17.7, "centre": "Si3", "centre's_charge": 0.95, "centre's_neighbours": [{"atoms": "Si3–H6", "group": "H, which leaves", "length_ang": 1.744, "bond_order": 0.39, "charge": -0.29}, {"atoms": "Si3–O2", "group": "O(Si)", "length_ang": 1.711, "bond_order": 0.64, "charge": -0.97, "hydrogen_bonds_accepted": 1, "angle_from_the_leaving_atom": 86}, {"atoms": "Si3–Si4", "group": "SiH₃", "length_ang": 2.341, "bond_order": 0.94, "charge": 0.36, "angle_from_the_leaving_atom": 82}, {"atoms": "Si3–Si5", "group": "SiH₃", "length_ang": 2.341, "bond_order": 0.93, "charge": 0.35, "angle_from_the_leaving_atom": 80}, {"atoms": "Si3–F7", "group": "F", "length_ang": 1.715, "bond_order": 0.46, "charge": -0.63, "hydrogen_bonds_accepted": 0, "angle_from_the_leaving_atom": 179}], "other_changing_bonds": [{"atoms": "H6–H29", "length_ang": 1.044, "bond_order": 0.34}, {"atoms": "O11–H29", "length_ang": 1.179, "bond_order": 0.47}]}, {"point": "the products' complex", "molecules": "Si₄H₉OF + H₃O⁺ + H₂ + 3 H₂O", "free_energy_at_25_C_kJ_per_mol": {"ωB97M-V": -63.6, "PBE0-D3(BJ)": -49.3, "r²SCAN-D4": -56.5, "LC-ωPBE-D3(BJ)": -55.5, "ωB97M-V in C-PCM": -64.8}, "energy_without_thermal_terms_by_ωB97M-V_kJ_per_mol": -101.9, "centre": "Si3", "centre's_charge": 1.08, "centre's_neighbours": [{"atoms": "Si3–H6", "group": "H₂, which leaves", "length_ang": 3.878, "bond_order": 0, "charge": -0.01}, {"atoms": "Si3–O2", "group": "O(Si)", "length_ang": 1.653, "bond_order": 0.74, "charge": -0.99, "hydrogen_bonds_accepted": 1}, {"atoms": "Si3–Si4", "group": "SiH₃", "length_ang": 2.356, "bond_order": 0.94, "charge": 0.36}, {"atoms": "Si3–Si5", "group": "SiH₃", "length_ang": 2.358, "bond_order": 0.94, "charge": 0.35}, {"atoms": "Si3–F7", "group": "F", "length_ang": 1.649, "bond_order": 0.59, "charge": -0.57, "hydrogen_bonds_accepted": 1}]}], "barrier": {"at_25_C_kJ_per_mol": {"ωB97M-V": 82.1, "PBE0-D3(BJ)": 80.6, "r²SCAN-D4": 70.8, "LC-ωPBE-D3(BJ)": 89.9, "ωB97M-V in C-PCM": 99.0}, "range_over_the_methods_kJ_per_mol": 28.2, "that_range_as_percent_of_ωB97M-V's_barrier": 34, "by_ωB97M-V_it_runs": "from the separate reactants to saddle 3", "its_parts_by_ωB97M-V_kJ_per_mol": {"energy_in_a_vacuum": 57.0, "the_continuum": -39.3, "zero_point_energy": 6.6, "thermal_enthalpy": -0.9, "minus_T_times_entropy": 58.8}, "the_same_rise_by_the_structures'_B3LYP-D4_kJ_per_mol": 94.0}, "rates": [{"celsius": 25, "barrier_by_ωB97M-V_kJ_per_mol": 82.1, "log10_of_the_rate_per_second_with_1_mol_per_L_of_etchant_with_its_parts_together": {"ωB97M-V": -1.6, "PBE0-D3(BJ)": -1.3, "r²SCAN-D4": 0.4, "LC-ωPBE-D3(BJ)": -3.0, "ωB97M-V in C-PCM": -4.6}}, {"celsius": 80, "barrier_by_ωB97M-V_kJ_per_mol": 92.7, "log10_of_the_rate_per_second_with_1_mol_per_L_of_etchant_with_its_parts_together": {"ωB97M-V": -0.8, "PBE0-D3(BJ)": -0.6, "r²SCAN-D4": 0.8, "LC-ωPBE-D3(BJ)": -2.0, "ωB97M-V in C-PCM": -3.3}}], "net_reaction": {"about": "That bond's reaction with the neutral reagent, between separate molecules in the continuum with no explicit water, each at 1 mol/L but for water, which is pure. Against eight measured equilibria, ωB97M-V's net reactions are 28 kJ/mol (109%) too favourable for the four in which HF replaces a borate's OH, and 6 (47%) off on average for the rest. Against the NBS tables (Wagman et al., J. Phys. Chem. Ref. Data 11, Suppl. 2, 1982), ωB97M-V in SMD hydrates a lone HF 14 kJ/mol (43%) too weakly, and a water 4 kJ/mol (16%) too strongly, which by itself makes the side with HF too high.", "smiles": "F + [SiH3]O[SiH]([SiH3])[SiH3] >> F[Si]([SiH3])([SiH3])O[SiH3] + [H][H]", "free_energy_at_25_C_kJ_per_mol": {"ωB97M-V": -105.6, "PBE0-D3(BJ)": -94.9, "r²SCAN-D4": -110.8, "LC-ωPBE-D3(BJ)": -99.3, "CCSD(T)": -103.2, "ωB97M-V in C-PCM": -110.2}, "energy_without_thermal_terms_by_ωB97M-V_kJ_per_mol": -102.0}, "other_saddles_or_held_points": {"about": "These are the structures' own B3LYP-D4 energies, with no thermal terms, above the reactants' complex. None is on the paths above.", "list": [{"between": ["the reactants' complex", "a side reaction's product"], "is_a_saddle": true, "energy_kJ_per_mol": 34.7, "changing_bonds_ang": ["O–H 1.48", "Si–F 2.17", "F–H 1.25", "O–H 1.54", "O–H 1.12", "O–H 1.03", "O–H 1.05"]}, {"between": ["the reactants' complex", "an adduct"], "is_a_saddle": true, "energy_kJ_per_mol": 40.2, "changing_bonds_ang": ["O–H 1.16", "Si–O 2.19", "F–H 1.03", "O–H 1.36", "O–H 1.26"]}]}, "starts_in_the_search": 9880, "series": ["Si–H, with SiH₃ or OSiH₃ on the centre, in which what changes is the number of OSiH₃ groups on the centre", "Si(OSiH₃)(SiH₃)₂–H with each etchant"], "structures_ang": {"the separate cluster": ["Si -1.988 0.115 1.607", "O -0.361 0.259 1.408", "Si 0.910 0.146 0.347", "Si 0.977 -1.999 -0.621", "Si 0.717 1.803 -1.314", "H -2.421 -1.257 1.243", "H -2.692 1.095 0.742", "H -2.300 0.384 3.029", "H 2.152 0.371 1.133", "H 2.162 -2.101 -1.514", "H 1.068 -3.056 0.421", "H -0.248 -2.240 -1.430", "H 0.690 3.165 -0.717", "H -0.537 1.604 -2.089", "H 1.871 1.711 -2.247"], "the reactants' complex": ["Si -3.304 1.548 -0.917", "O -2.018 0.811 -0.141", "Si -1.739 0.432 1.484", "Si 0.492 0.946 2.018", "Si -2.256 -1.837 1.813", "H -2.661 1.283 2.288", "F 3.942 0.911 -0.632", "O 3.576 -1.418 -0.139", "O 1.669 1.988 -1.606", "O -0.027 0.145 -1.803", "O 1.053 -2.080 -0.992", "H -4.538 0.768 -0.664", "H -3.462 2.925 -0.395", "H -2.973 1.562 -2.356", "H 0.813 2.344 1.631", "H 0.668 0.788 3.486", "H 1.417 0.022 1.317", "H -1.323 -2.681 1.020", "H -3.648 -2.127 1.377", "H -2.109 -2.182 3.251", "H 4.212 -1.988 -0.599", "H 1.363 2.671 -0.987", "H 2.679 -1.699 -0.453", "H 3.794 -0.087 -0.434", "H 0.686 0.912 -1.703", "H 2.507 1.639 -1.222", "H 0.384 -0.730 -1.490", "H -0.789 0.359 -1.193", "H 0.532 -2.469 -0.268", "H 1.060 -2.755 -1.692"], "saddle 1": ["Si -2.498 3.009 -0.344", "O -1.357 1.901 0.144", "Si -1.100 0.212 -0.670", "Si -1.667 -1.003 1.258", "Si 1.133 0.618 -1.274", "H -2.169 0.531 -1.649", "F -0.945 -1.460 -1.583", "O 0.083 2.445 2.017", "O 1.480 0.295 2.347", "O 0.453 -3.448 -1.167", "O 2.737 -3.074 -2.154", "H -3.857 2.427 -0.234", "H -2.254 3.411 -1.750", "H -2.374 4.185 0.548", "H -1.655 -0.180 2.495", "H -0.737 -2.150 1.449", "H -3.037 -1.571 1.109", "H 1.683 1.871 -0.692", "H 2.007 -0.508 -0.847", "H 1.244 0.720 -2.757", "H -0.601 2.205 1.122", "H 1.325 -0.124 3.209", "H 0.674 3.177 1.769", "H 0.672 1.630 2.186", "H 3.355 -3.803 -1.977", "H 2.440 0.433 2.302", "H 0.521 -3.564 -0.202", "H -0.123 -2.606 -1.338", "H 1.416 -3.295 -1.548", "H 3.153 -2.284 -1.768"], "intermediate 1": ["Si -1.986 3.059 1.267", "O -1.028 1.733 0.953", "Si -0.980 0.675 -1.097", "Si -1.787 -1.106 0.196", "Si 1.239 1.431 -1.042", "H -1.981 1.725 -1.396", "F -0.983 -0.082 -2.658", "O 0.453 0.754 2.830", "O 1.512 -2.551 -0.790", "O 1.910 -1.367 1.911", "O 0.524 -2.150 -3.060", "H -1.625 4.148 0.329", "H -1.754 3.486 2.667", "H -3.407 2.691 1.069", "H -0.891 -1.404 1.338", "H -1.922 -2.337 -0.629", "H -3.129 -0.753 0.732", "H 1.249 2.918 -1.069", "H 1.944 0.980 0.180", "H 1.992 0.938 -2.228", "H -0.434 1.360 1.691", "H 2.455 -2.766 -0.903", "H 1.095 1.409 3.146", "H 0.997 0.001 2.481", "H 0.939 -2.340 -2.105", "H 1.115 -3.356 -0.416", "H 2.860 -1.170 1.919", "H 1.723 -1.637 0.991", "H -0.005 -2.924 -3.330", "H -0.096 -1.367 -2.979"], "saddle 2": ["Si -2.510 2.493 0.183", "O -1.326 1.350 0.396", "Si -1.168 -0.212 -0.675", "Si -1.529 -1.508 1.249", "Si 0.991 0.378 -1.397", "H -2.335 0.218 -1.485", "F -1.093 -1.748 -1.761", "O 0.367 1.841 2.084", "O 2.087 3.443 1.051", "O 0.296 -3.770 -1.452", "O 2.702 -3.128 -1.092", "H -3.852 1.883 0.348", "H -2.418 3.092 -1.171", "H -2.305 3.543 1.210", "H -0.561 -1.113 2.311", "H -1.392 -2.974 1.033", "H -2.895 -1.248 1.785", "H 1.183 1.854 -1.435", "H 2.008 -0.171 -0.453", "H 1.304 -0.167 -2.745", "H -0.401 1.593 1.317", "H 2.018 3.426 0.082", "H 1.062 2.474 1.675", "H 0.824 1.024 2.351", "H 3.232 -3.869 -0.756", "H 1.918 4.367 1.300", "H -0.038 -4.238 -0.665", "H -0.278 -2.923 -1.576", "H 1.292 -3.497 -1.269", "H 2.816 -2.413 -0.443"], "intermediate 2": ["Si 1.594 2.793 1.015", "O 0.765 1.354 1.008", "Si -0.670 0.829 0.000", "Si -2.141 2.595 0.467", "Si 0.419 0.733 -2.076", "H -0.813 -0.422 0.775", "F -2.236 0.132 -1.054", "O 1.837 -2.408 0.247", "O -0.722 -3.465 0.002", "O -2.286 -2.250 -1.533", "O 1.848 -0.597 2.086", "H 3.044 2.510 0.898", "H 1.142 3.612 -0.137", "H 1.337 3.528 2.276", "H -1.520 3.647 1.321", "H -2.597 3.246 -0.790", "H -3.346 2.091 1.181", "H -0.298 1.542 -3.098", "H 0.462 -0.673 -2.569", "H 1.824 1.226 -2.009", "H 2.125 -2.015 -0.595", "H 0.177 -3.065 0.082", "H 2.463 -3.132 0.416", "H 1.868 -1.343 1.384", "H -1.087 -3.469 0.901", "H -1.993 -2.393 -2.450", "H -2.267 -1.218 -1.339", "H -1.606 -2.740 -0.892", "H 1.308 -0.906 2.835", "H 1.367 0.257 1.648"], "saddle 3": ["Si 0.746 3.168 -0.153", "O 0.330 1.573 0.141", "Si -0.541 0.944 1.472", "Si 0.607 -0.554 2.856", "Si -2.876 0.940 1.298", "H -0.767 -0.491 0.507", "F -0.335 2.381 2.386", "O -0.616 -0.962 -3.059", "O 2.098 -2.263 -0.611", "O 1.362 0.020 -1.656", "O -0.605 -2.335 -0.722", "H -0.452 4.034 -0.069", "H 1.787 3.631 0.791", "H 1.283 3.183 -1.532", "H 1.056 0.001 4.164", "H 1.814 -1.062 2.145", "H -0.280 -1.719 3.125", "H -3.587 2.000 2.067", "H -3.374 -0.383 1.769", "H -3.264 1.082 -0.133", "H -0.403 -1.367 -3.916", "H 2.693 -2.820 -1.140", "H -1.371 -0.372 -3.224", "H -0.740 -1.986 -1.644", "H 0.616 -0.286 -2.268", "H 2.481 -2.232 0.282", "H 0.938 0.586 -0.921", "H 1.740 -0.819 -1.232", "H -0.710 -1.367 -0.059", "H 0.370 -2.525 -0.665"], "the products' complex": ["Si -3.082 0.833 -0.972", "O -1.760 0.139 -0.213", "Si -1.093 -1.360 -0.013", "Si 0.335 -1.373 1.861", "Si -2.743 -3.040 -0.115", "H -0.034 1.663 -2.198", "F -0.129 -1.579 -1.333", "O 3.841 1.115 1.917", "O 2.322 1.758 -0.070", "O -0.052 2.194 0.802", "O 2.315 -0.166 -1.774", "H -3.008 0.569 -2.425", "H -3.021 2.281 -0.691", "H -4.313 0.233 -0.408", "H 1.632 -0.740 1.522", "H -0.313 -0.642 2.979", "H 0.562 -2.786 2.259", "H -3.580 -2.848 -1.328", "H -3.596 -2.952 1.097", "H -2.079 -4.367 -0.165", "H 1.374 1.908 0.295", "H 2.297 0.991 -0.750", "H 3.677 0.199 2.195", "H 2.927 1.484 0.705", "H -0.125 2.198 1.770", "H 4.787 1.146 1.696", "H -0.685 1.514 0.493", "H -0.298 2.143 -2.725", "H 2.353 0.167 -2.685", "H 1.490 -0.683 -1.725"]}, "run_times": ["search by a learned potential (OrbMol-v2) plus a model of solvation (30 atoms): 795 s on 32 vCPUs (Intel Xeon).", "convergence of saddles, with the descents to their ends, by B3LYP-D4 in C-PCM water, in PySCF, 8 runs (30 atoms): 119 to 3,295 s each on 8 vCPUs (AMD EPYC, Intel Xeon).", "relaxation of the lowest candidates by B3LYP-D4 in C-PCM water, in PySCF, 4 runs (30 atoms): 495 to 670 s each on 8 vCPUs (AMD EPYC).", "vibrations by B3LYP-D4 in C-PCM water, in PySCF, 7 runs (30 atoms): 480 to 703 s each on 32 vCPUs (AMD EPYC).", "def2-TZVPD single points in PySCF, in four functionals in SMD water, and in ωB97M-V also in C-PCM and a vacuum, 16 runs (2 to 30 atoms): 5 to 1,944 s each on 4 vCPUs (AMD EPYC, Intel Xeon).", "search by a learned potential (OrbMol-v2) plus a model of solvation, 3 runs (15 atoms): 147 to 392 s each on 16 vCPUs (AMD EPYC).", "relaxation of the lowest candidates by B3LYP-D4 in C-PCM water, in PySCF, 5 runs (2 to 15 atoms): 12 to 197 s each on 4 vCPUs (AMD EPYC, Intel Xeon).", "vibrations by B3LYP-D4 in C-PCM water, in PySCF, 2 runs (15 atoms): 118 to 179 s each on 16 vCPUs (AMD EPYC, Intel Xeon).", "vibrations by B3LYP-D4 in C-PCM water, in PySCF, 3 runs (2 to 15 atoms): 4 to 311 s each on 4 vCPUs (AMD EPYC).", "search by a learned potential (OrbMol-v2) plus a model of solvation, 2 runs (2 atoms): 11 to 13 s each on 4 vCPUs (AMD EPYC)."]}